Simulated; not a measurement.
{"formula": "Co2RhSi2", "space_group": "P4/mbm", "property": "altermagnetism and spin splitting", "method": {"name": "r²SCAN", "program": "The DFT code and BoltzTraP2 26.3.1", "known_error": "Its classing of a given order agreed with a second analysis for all 137 antiferromagnets in our tests, and r²SCAN overstated the largest splitting by 40% in the one metal that we set against photoemission (Yang et al., arXiv:2405.12575)."}, "notes": ["The remaining notes are on the crystal's structure and ground state.", "r²SCAN puts the magnetic metals Cr, Fe and Co too low in energy beside many of their compounds, so one that has been made can seem unstable, most of all where that element is among its competing phases.", "r²SCAN can give a metal moments that are too large, or that the real one lacks, and can choose the wrong order."], "caution": "Some of these results are doubtful; see the notes after them.", "structure": {"cell": {"a": 6.536, "c": 2.656}, "sites": [["Co", "4g", 0.1442, 0.6442, 0], ["Rh", "2b", 0, 0, 0.5], ["Si", "4h", 0.3501, 0.8501, 0.5]], "relaxed_in": "r²SCAN", "starting_structure": "a calculated one from the Alexandria database"}, "values": {"is_altermagnet": true, "largest_spin_moment_within_a_sphere_μB": 0.57, "wave_type": "d", "mean_splitting_in_the_top_1_eV_of_filled_states_eV": 0.067, "mean_splitting_in_the_bottom_1_eV_of_empty_states_eV": 0.094, "largest_splitting_in_those_filled_states_eV": 0.473, "largest_spin_polarisation_of_a_current_percent": null, "is_clearly_below_other_sorts_of_order": false, "best_other_order_less_best_altermagnet_meV_per_magnetic_atom": 1.0}, "ground_state": {"method": "r²SCAN", "program": "dft", "energy_above_hull_meV_per_atom": 129, "magnetic_order": "antiferromagnetic"}, "notes_on_the_results": {"notes": ["Those differ slightly, which adds to the error of any difference between the runs, and can by itself fail a check.", "In the calculated order, spins are parallel out to 2.66 Å, and opposed in all of the Co–Co pairs at 3.55 Å and in none at 3.76 Å. The real crystal's pattern can be another.", "It is an altermagnet, of d-wave type. No translation or inversion takes one spin's atoms to the other's, but a fourfold rotation does. So the two spins' bands are split, with a sign that changes across two surfaces through Γ. Of the orders that were searched, the best that isn't an altermagnet lies within 4 meV per Co of it, which is too close to rank. That compares the best order of each sort on the structure and k-points of the search's rougher runs, and so leaves out what each gains by relaxing. An order that alternates from cell to cell is no altermagnet. For each of the 5 distinct ways to double the cell, the one that is most like this order was also run, with no atom moved from this order's own relaxed structure. The lowest of those, which alternates across the (100) planes, lies 8.5 meV per Co higher. The energy that is given for the best other order counts the lowest of the doubled cells too.", "The splittings leave out spin–orbit coupling, and are between each band and the same band of the other spin at its k-point. A mean splitting is over a mesh of 1,009 k-points that is skewed to keep off the planes where symmetry allows no splitting. The largest splitting found in the top 1 eV of the filled states is 0.47 eV, between −0.46 and +0.01 eV from the Fermi level, at a point near k = (0.31, 0.28, 0.28). Bands are paired in order of energy, which understates a splitting where they cross. By BoltzTraP2, at 300 K and with one relaxation time for both spins, a current is polarised by 2% at most, which is less than the k-mesh resolves. Here k is in the reciprocal axes of the conventional cell."]}, "run_times": {"this_property": ["r²SCAN single point with band energies (10 atoms, 792 k-points, bands at 504 k-points, spin-polarised): 25 s on 16 vCPUs (AMD EPYC).", "BoltzTraP2, band interpolation and Boltzmann transport for one spin (10 atoms, 9 bands, 288 irreducible k-points): 3 s on 16 vCPUs (AMD EPYC).", "r²SCAN single point (10 atoms, 320 k-points, spin-polarised): 34 s on 4 vCPUs (Intel Xeon).", "r²SCAN single point, 5 runs (20 atoms, 160 k-points, spin-polarised): 20 to 48 s each on 16 vCPUs, summing to 2.5 min.", "r²SCAN single point, 2 runs (20 atoms, 160 k-points, spin-polarised): 81 to 83 s each on 4 vCPUs (Intel Xeon).", "Together these used 60 vCPU-minutes."]}}